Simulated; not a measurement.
{"formula": "BiBO3", "space_group": "Pna2_1", "property": "orbital make-up of the electronic states", "method": {"name": "r²SCAN, with Löwdin's projections of the states", "program": "our DFT code", "known_error": "In our tests on 61 crystals, our DFT code and VASP agreed within 0.05 eV on a centre and 1 point on a share nine times in ten, but another choice of orbitals often changes a share by 10 to 60% of itself, and typically moves a centre by 0.1 eV, or by 0.3 for an early metal's d and 0.7 for a metal's p."}, "notes": ["Our DFT code projects the states on free atoms' orbitals, made orthogonal by Löwdin's method, and our own script averages over energy, so counts and shares are approximate.", "A shell's centre is the mean energy of the middle 80% of its filled states, over all its element's atoms, and its marks are the means around their 10% and 90% points. Its count includes its share of the bonds, so a formally empty shell has one too.", "What a shell has below the lowest energy that is counted, as in the 2s bands of N, O and F, is left out, so its count can be short.", "Energies are from the valence-band top, and states are counted down to −12 eV, or −17 for Bi 6s. A shell may have gaps between its marks, so its centre is a mean and needn't be a level. Weight in a distant band can pull a mark far out, and the centre too.", "The shares of the highest filled and the lowest empty state are means over any states that are degenerate with them. Those within 0.3 eV can differ, since a flatter band nearby can outweigh that state.", "The rest of the states lies in shells that aren't named, such as most elements' outer s, or in no orbital, as between the atoms.", "These states are calculated without spin–orbit coupling, which would split Bi 6p.", "The remaining notes are on the crystal's structure and ground state.", "With spin–orbit coupling a gap in r²SCAN is usually too narrow, so it needn't be nearer the real one than the gap without."], "caution": "The crystal's structure or ground state is in some doubt; see the notes after the results.", "values": {"filled_shells": {"Bi 6s": {"electrons_per_atom": 1.8, "centre_eV": -8.03, "lower_mark_eV": -10.0, "upper_mark_eV": -1.0}, "Bi 6p": {"electrons_per_atom": 1.3, "centre_eV": -3.77, "lower_mark_eV": -6.0, "upper_mark_eV": -1.3}, "B 2p": {"electrons_per_atom": 1.0, "centre_eV": -4.49, "lower_mark_eV": -6.7, "upper_mark_eV": -2.7}, "O 2p": {"electrons_per_atom": 4.9, "centre_eV": -2.9, "lower_mark_eV": -6.1, "upper_mark_eV": -0.6}}, "shares_within_0.3_eV_of_the_valence_band_top_percent": {"O 2p": 82, "Bi 6s": 13, "Bi 6p": 3, "B 2p": 1, "the rest": 2}, "shares_within_0.3_eV_of_the_conduction_band_bottom_percent": {"Bi 6p": 71, "O 2p": 10, "B 2p": 3, "Bi 6s": 1, "the rest": 15}, "shares_of_the_highest_filled_state_percent": {"O 2p": 83, "Bi 6s": 13, "Bi 6p": 3, "B 2p": 1, "the rest": 1}, "shares_of_the_lowest_empty_state_percent": {"Bi 6p": 72, "O 2p": 10, "B 2p": 1, "the rest": 17}}, "structure": {"cell": {"a": 6.281, "b": 5.394, "c": 7.496}, "sites": [["Bi", "4a", 0.1557, 0.0612, 0], ["B", "4a", 0.1199, 0.5655, 0.1742], ["O", "4a", 0.0196, 0.414, 0.5362], ["O", "4a", 0.1507, 0.7607, 0.2919], ["O", "4a", 0.2529, 0.3624, 0.1916]], "relaxed_in": "r²SCAN", "starting_structure": "a calculated one from the Alexandria database"}, "ground_state": {"method": "r²SCAN", "program": "our DFT code", "energy_above_hull_meV_per_atom": 45, "magnetic_order": "none"}, "notes_on_the_results": {"notes": ["The remaining notes are on the crystal's structure and ground state.", "Another structure of this formula, a measured one (COD 7209481) in space group P2_1/c, lies 45 meV per atom below the crystal.", "Without spin–orbit coupling, a wide gap in r²SCAN of an oxide of Bi is typically within about 10% of the measured edge of absorption."]}, "run_times": {"this_property": ["Our DFT code, r²SCAN single point with density of states (20 atoms, 80 k-points, 792-point k-mesh for the density of states): 55 s on 16 vCPUs (AMD EPYC)."]}}